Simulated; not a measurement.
{"material": "amorphous Al₃₀Si₃₀Y₂₆P₁₄ oxide", "nominal_atomic_percent": {"Al": 10.75, "O": 64.16, "P": 5.02, "Si": 10.75, "Y": 9.32}, "how_its_cells_were_made": "The learned potential PET-MAD-S 1.6 cooled 6 melts of about 101 atoms (starting temperature 3800 to 4400 K) at 84 to 97 K/ps, with its pressure corrected to DFT's, to 45% of their starting temperature, and then to 300 K in a few ps. VASP, in r²SCAN+rVV10 without spin, then relaxed each glass's atoms and volume at 0 K. Springs kept the hot anions from pairing. So fast a quench leaves more disorder than a real glass has, and the composition may really crystallise or unmix.", "cell": "Number 5 of 6. One cell's values scatter about the glass's.", "atoms_in_the_cell": {"Al": 10, "O": 63, "P": 5, "Si": 11, "Y": 9}, "structure": {"method": "A learned potential's quench, last relaxed in r²SCAN+rVV10 by our DFT code.", "cubic_cell_side_angstrom": 10.67, "positions_angstrom": {"Al": [[9.0, 2.57, 10.13], [6.91, 10.66, 4.0], [9.36, 0.09, 0.29], [2.87, 3.39, 8.95], [8.31, 9.27, 8.4], [3.13, 3.81, 5.49], [1.68, 1.97, 3.67], [0.26, 7.63, 6.91], [5.42, 7.86, 8.19], [9.46, 5.32, 0.84]], "O": [[10.31, 1.32, 9.93], [5.92, 0.58, 9.61], [10.49, 5.8, 6.33], [6.13, 9.22, 0.68], [5.74, 1.55, 7.18], [1.83, 4.63, 9.47], [7.04, 8.22, 7.74], [1.71, 8.89, 2.84], [2.29, 1.89, 9.61], [2.37, 3.1, 2.5], [1.57, 0.81, 5.16], [7.97, 10.05, 5.34], [0.77, 1.25, 7.51], [5.28, 10.53, 5.06], [9.49, 3.65, 8.67], [8.29, 1.0, 3.25], [9.82, 7.8, 5.27], [8.11, 6.35, 1.24], [1.49, 3.36, 4.96], [8.65, 3.37, 3.57], [8.65, 3.79, 0.62], [7.37, 2.57, 8.92], [10.21, 9.79, 3.64], [1.29, 10.07, 9.37], [5.64, 7.0, 1.93], [0.54, 5.02, 1.28], [6.3, 2.21, 4.71], [4.31, 7.84, 6.8], [6.02, 4.99, 0.18], [6.61, 4.66, 2.63], [0.06, 10.13, 1.23], [5.83, 6.41, 5.29], [4.38, 9.24, 2.64], [9.73, 8.8, 7.55], [4.15, 4.08, 3.99], [3.52, 5.17, 1.84], [8.0, 0.26, 7.98], [3.63, 5.28, 6.28], [3.76, 2.05, 5.58], [4.02, 0.12, 0.62], [2.44, 3.02, 7.23], [8.47, 5.94, 4.69], [6.88, 8.91, 3.32], [10.43, 7.82, 1.89], [8.87, 9.35, 10.07], [1.39, 8.82, 6.13], [8.17, 1.3, 0.47], [9.63, 1.82, 5.31], [8.17, 3.88, 6.51], [5.83, 0.64, 2.56], [1.19, 7.39, 8.36], [1.88, 6.96, 0.28], [4.61, 3.91, 9.09], [0.24, 5.9, 3.87], [3.33, 7.25, 4.43], [10.21, 6.08, 10.03], [3.17, 0.13, 7.09], [10.66, 1.87, 3.04], [4.99, 6.41, 9.07], [4.61, 9.05, 9.22], [3.04, 0.69, 3.14], [4.75, 2.92, 1.78], [6.87, 4.99, 8.51]], "P": [[9.94, 6.3, 4.92], [5.56, 5.05, 9.4], [9.34, 2.03, 3.79], [0.22, 9.16, 2.47], [3.73, 3.81, 2.48]], "Si": [[7.99, 3.86, 8.07], [5.15, 10.07, 10.37], [4.23, 6.63, 5.62], [5.27, 1.38, 5.63], [1.07, 0.98, 9.16], [2.34, 1.39, 6.55], [6.65, 5.8, 1.52], [4.28, 0.22, 2.23], [6.74, 1.15, 8.36], [1.1, 5.6, 10.49], [5.81, 8.58, 2.15]], "Y": [[2.99, 9.53, 4.65], [6.8, 4.39, 4.75], [10.16, 10.29, 5.78], [2.64, 8.94, 8.04], [1.91, 6.56, 2.51], [10.62, 3.45, 6.57], [6.98, 2.53, 1.93], [0.15, 8.24, 10.16], [7.46, 8.0, 5.37]]}}, "density": {"method": "The volume that VASP's r²SCAN+rVV10 gave after the learned potential's quench.", "known_error": "It was 4% from the measured density (root mean square) in 45 oxide glasses and dense films.", "g_per_cm3": 3.47}, "thermal_conductivity": {"method": "Calculated by the harmonic theory of Allen and Feldman, in r²SCAN+rVV10 without spin, by our plane-wave PAW DFT code. That relaxed the cell's atoms again at its volume, to 0.003 eV/Å, and found its force constants by perturbation theory, at 500 eV and Γ. They were interpolated to 4×4×4 wavevectors, with the long-ranged forces of the Born charges. A mode's diffusivity sums its couplings to the others by the heat flux, and we gave that sum's delta function a Gaussian's standard deviation of 1.4 meV, which is four spacings of the lower half of the modes. The modes have Bose–Einstein statistics, and the structure is frozen at every temperature. Anharmonicity, the long free paths of sound waves, any electrons' heat and a film's interfaces are left out.", "known_error": "It usually reads low, and it failed its check on films. For about 55 bulk oxide glasses at room temperature, it gave a median 0.8 of the measured value, and 0.65 to 1.1 for eight in ten. About a quarter of those were measured as diffusivities, which we multiplied by our own heat capacities. For 19 oxide and nitride films the median was 0.8 too, but that range was 0.5 to 1.6, and it predicted the changes between one laboratory's films no better than assuming none. In–Zn and In–Ga–Zn oxides read 0.45 to 0.75, and no oxide of Hf or Zr could be checked. Other temperatures are nearly unchecked, and the cold values can be much lower still, as Si₃N₄'s was at 100 K.", "at_300_k_w_per_m_k": 0.795, "along_x_y_and_z_at_300_k_w_per_m_k": [0.833, 0.805, 0.748], "by_temperature_w_per_m_k": {"100 K": 0.4, "150 K": 0.554, "200 K": 0.662, "250 K": 0.739, "300 K": 0.795, "400 K": 0.87, "500 K": 0.916, "600 K": 0.945}}, "dielectric_response": {"method": "Perturbation theory in r²SCAN+rVV10 by our DFT code, on a shifted 2×2×2 mesh, with the ions' part from the harmonic modes at Γ. One soft mode can dominate that part in a cell.", "known_error": "These weren't themselves checked against measurements. In 356 oxide cells both constants were a median 2% above those of a method in VASP, whose static constant erred by about 25% against measured oxides. That one was 1.6 to 1.8 times too high for five of nine films with much La or Zr, and only 0.4 to 0.6 of the four highest measured constants, those of Nb₂O₅, SrTa₂O₆, LaLuO₃ and a bismuth borate.", "electronic_dielectric_constant": 2.83, "static_dielectric_constant": 8.13, "mean_born_charges_e": {"Al": 2.78, "O": -1.81, "P": 3.53, "Si": 3.26, "Y": 3.65}}, "run_times": ["r²SCAN+rVV10 relaxation, perturbation theory with a field and Allen–Feldman sums in our DFT code (98 atoms): 382 s on 16 vCPUs (AMD EPYC)."]}